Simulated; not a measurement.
{"film": "amorphous Ga–Zn oxide (Ga:Zn = 2:1)", "defect": "one H in an oxygen vacancy", "method": "Plane-wave PAW DFT in VASP 6.6.1, with the potentials In_d, Ga_d_GW, Zn, O and H, at 450 eV, in a periodic amorphous cell of about 72 metal atoms, made self-consistent at the one k-point (¼, ¼, ¼). Each run begins with a rough one in PBEsol, which in a charged cell gives a BRMIX warning, as it starts from neutral atoms. Every run is a single point at a structure that r²SCAN relaxed in our DFT code, in a cell that a learned potential had quenched. A defect's structure is a minimum from a search about one site. It needn't be the lowest there, nor its charge the stable one. The cell has one defect for about 100 O, and a uniform background cancels any charge. Its O are matched to the perfect film's by the least movement, which also names any vacant site, and a distance from the defect is from the nearest of that site and its H. r²SCAN and LAK are meta-GGAs, and HSE06 is a screened hybrid. A shift is a core electron's binding energy, as XPS sees it, less its element's mean in the perfect cell. An initial-state shift has no hole, and is that of the depth of r²SCAN's 1s level, for the metals too. A shift with the hole comes from the cost in total energy of taking an electron from one atom's O 1s, In 3d, Ga 2p or Zn 2p shell and out of the cell, while the valence electrons relax, without spin, and the atoms and the other core electrons are held. That cost less the 1s level's depth is set against its mean over eight O, or two atoms of that metal, drawn at random from the perfect cell, and the difference is added to the initial-state shift. A defect's cell is aligned with the perfect one on the levels of the half of the atoms that lie furthest from the defect. The atoms described are any hydroxyl's O, the nearest metal to any H on metal and, where electrons are trapped, the nearby metal or pair of metals whose spheres gain most s electrons in r²SCAN. Beside an H, those must also match the metals that hold the electrons in our DFT code. If that leaves no O or no metal, the most changed one is added, which is that within 4 Å whose 1s level the defect moves most, up or down. In, Ga and Zn count as bonded to O within 2.65, 2.35 and 2.5 Å, and to H within 2.45, 2.2 and 2.25, and H to O within 1.3.", "film's_making": "The film is modelled by 8 cubic, periodic and stoichiometric cells of 168 atoms, with no surface and no hydrogen of their own. A learned potential cooled each from a melt, at 10 K/ps from 1,900 to 700 K, at no pressure. r²SCAN relaxed the cells to zero pressure, though a cube keeps a shear stress of about 1 GPa, and aged them: it put a vacancy (neutral, and +2) or a proton at each O, or a hydride beside each metal atom, relaxed, undid that and relaxed again, and kept any form that was over 0.04 eV lower with no O–O or metal–metal bond. A wider search can still find lower ones. A sputtered or ALD film isn't made so, and its structure may differ.", "known_errors": "An initial-state shift can have the wrong sign beside a defect: in our first 450 or so defects, r²SCAN's hole added 0.4 to 1.0 eV at a hydroxyl, and took 0.3 to 1.0 eV from a metal with trapped electrons, 0.2 ± 0.1 from a hydride's metal and 0.1 ± 0.2 from an O beside a vacancy. Beside a charged defect that was alone, with no free carriers, the shifts would be roughly 0.2 eV higher for each positive charge and lower for each negative one, which can be 100% of them, and that isn't added. The few drawn atoms leave the zero of the shifts with a hole unsure by about 0.04 eV, or 8% of a shift of 0.5 eV. In five defects' cells, a cutoff of 600 eV or four k-points moved r²SCAN's shifts by at most 0.01 eV, or 2% of their mean size. Between gases, such shifts were within about 5% of those of PySCF with all electrons, though each metal had only two or three gases. No larger cell was tried, and no second code has repeated a film.", "lab_check": "Against hydroxyls' measured O 1s shifts in eight crystalline hydroxides and oxyhydroxides, r²SCAN's were 14% (0.16 eV) off on average, mostly too small, which passes our bar of 25%. LAK's and HSE06's were 12% off. In amorphous InGaZnO₄, ZnGa₂O₄ and ZnAl₂O₄, seven separations of O 1s from a metal's line, less the same in that metal's own oxide, were 92% (0.23 eV) off in r²SCAN, which misses that bar, though the sources themselves scatter by 0.1 to 0.3 eV. The shifts of metal–metal bonds in GaSe and InSe had the right sign and were 33% too small, but are too few for a test. No shift at a vacancy or a hydride was checked.", "series": "XPS shifts: single H atoms in oxygen vacancies in amorphous Ga–Zn oxide (Ga:Zn = 2:1)", "cell": {"name": "cell 7, site 112", "atoms_with_no_defect": "Ga48 Zn24 O96", "side_Å": 12.9, "film's_density_g/cm³": 5.08}, "charge": "+1", "hydrogen_is": "H on metal", "metals_about_the_vacant_site_in_the_perfect_film": "Ga2Zn", "atoms_within_4_Å_of_the_defect_or_described_below,_by_their_numbers_in_this_cell,_xyz_in_Å": "the vacant site: -0.33 -0.10 0.15; H 167: 0.00 0.00 0.00; Ga 41: 0.95 -1.35 0.02; Zn 51: -0.94 0.78 -1.17; O 87: 2.09 -0.65 1.47; O 107: 0.11 -2.05 -1.67; O 91: 0.04 -2.54 1.20; O 86: -2.82 0.71 -0.76; O 108: -0.75 2.64 -0.73; O 106: 0.03 0.61 -2.89; Ga 36: 1.44 0.66 2.54; O 161: 0.89 2.26 1.85; O 122: 2.61 -1.37 -0.87; Ga 38: 0.73 3.03 0.22; O 166: -2.79 -0.63 2.13; Ga 13: -3.57 -0.43 0.50; Ga 8: 0.67 -1.07 -3.16; O 137: -3.16 -1.99 -0.49; O 82: 0.36 -0.39 3.66; Ga 34: 0.19 -2.15 3.05; O 164: 2.23 2.88 -0.83", "atoms": [{"line": "O 1s of atom 82", "is": "the most changed O within 4 Å", "neighbours_(and_how_many_O_each_metal_has)": "Ga at 1.86 Å (4 O), Ga at 1.87 Å (4 O), Ga at 1.88 Å (4 O)", "from_the_defect_Å": 3.59, "in_the_perfect_film": "Ga at 1.89 Å (4 O), Ga at 1.91 Å (4 O), Ga at 1.92 Å (4 O), Zn at 2.41 Å (4 O)", "moved_from_there_Å": 0.22, "initial-state_shift_in_r²SCAN_eV": 0.79, "of_which_the_change_from_the_perfect_film_eV": -0.41, "shift_with_the_hole_eV": {"r²SCAN": 0.87, "LAK": 0.87, "HSE06": 0.9}}, {"line": "Ga 2p of atom 41", "is": "the nearest metal to an H on metal", "neighbours": "O at 1.88, 1.90, 1.97 and 2.01 Å; H at 1.65 Å; nearest metal Ga at 2.94 Å", "from_the_defect_Å": 1.65, "in_the_perfect_film": "O at 1.84, 1.88, 1.91, 1.97 and 2.02 Å; nearest metal Ga at 2.94 Å", "moved_from_there_Å": 0.07, "initial-state_shift_in_r²SCAN_eV": 0.2, "of_which_the_change_from_the_perfect_film_eV": 0.35, "shift_with_the_hole_eV": {"r²SCAN": 0.05, "LAK": 0.08, "HSE06": 0.05}}], "other_atoms_within_4_Å": {"columns": "the atom (and its neighbours), its distance from the defect in Å, its initial-state shift in r²SCAN, and the change in that from the perfect film, in eV", "rows": ["Zn 51 (3 O and 1 H, was 4 O) 1.69 0.45 0.52", "O 87 (Ga3) 2.64 -0.38 0.02", "O 107 (Ga3) 2.64 0.39 0.04", "O 91 (Ga3) 2.68 0.45 0.02", "O 86 (Ga2Zn) 2.77 -0.05 0.17", "O 108 (GaZn2, was GaZn3) 2.84 -0.41 -0.29", "O 106 (Ga2Zn) 2.96 0.48 -0.09", "Ga 36 (4 O) 2.99 -0.04 -0.19", "O 161 (Ga2Zn) 3.06 -0.11 -0.15", "O 122 (Ga2Zn) 3.07 -0.24 -0.11", "Ga 38 (4 O) 3.12 -0.44 -0.15", "O 166 (GaZn2) 3.21 -0.77 -0.13", "Ga 13 (4 O) 3.28 -0.36 0.07", "Ga 8 (4 O) 3.40 0.36 -0.04", "O 137 (Ga2Zn) 3.47 -0.29 -0.28", "Ga 34 (4 O) 3.59 -0.28 -0.18", "O 164 (Ga3) 3.73 -0.02 -0.09"]}, "initial-state_shifts_in_r²SCAN_of_the_cell's_95_O": {"mean_change_from_the_perfect_film_of_the_12_within_4_Å_eV": -0.11, "greatest_eV": {"here": 1.0, "at_the_same_sites_in_the_perfect_film": 1.2}, "number_over_+0.8_eV": {"here": 1, "at_the_same_sites_in_the_perfect_film": 4}}, "rough_addition_to_the_shifts_beside_the_defect_if_it_were_alone,_with_no_background_or_free_carriers,_as_a_point_charge_in_the_film's_calculated_static_permittivity_eV": 0.25, "mean_seconds_for_one_hole_on_16_vCPUs,_with_the_last_two_starting_from_r²SCAN's_orbitals": {"the start in PBEsol": 236, "r²SCAN": 288, "LAK": 294, "HSE06": 2268}, "run_times": ["r²SCAN ground state, with core levels and field gradients, in VASP, 2 runs (168 atoms): 404 to 568 s each on 16 vCPUs (AMD EPYC, Intel Xeon).", "single points with a core hole in r²SCAN, then LAK, then HSE06, in VASP, 2 runs (168 atoms): 2,348 to 3,829 s each on 16 vCPUs (Intel Xeon).", "LAK ground state, with core levels and field gradients, in VASP (168 atoms): 548 s on 16 vCPUs (AMD EPYC).", "HSE06 ground state, with core levels and field gradients, in VASP (168 atoms): 3,463 s on 16 vCPUs (Intel Xeon)."]}